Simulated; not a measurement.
{"formula": "LuMnO3", "space_group": "P6_3cm", "property": "relaxed structure and ground state", "method": {"name": "PBE0", "program": "dft", "in_general": "The crystal is relaxed with density functional theory in a plane-wave PAW code, using PBE0, a hybrid functional with a quarter of exact exchange, with spin. DFT starts from a learned potential's guess (PET-MAD or PET-OMat) where that lies near the starting structure, and from the starting structure too where the guess goes far. A few collinear magnetic orders are tried wherever a moment survives, and the relaxation keeps the starting symmetry unless such an order lowers it. All this is at 0 K, for perfectly ordered crystals, without zero-point energy, spin–orbit coupling, a Hubbard U or long-range dispersion forces. Here r²SCAN relaxes each crystal first and searches its magnetic orders. PBE0 then relaxes it again on a coarser k-mesh, and its energy is corrected to the usual mesh by the change that r²SCAN shows between the two. In HSE06, where we tested it, that leaves an error of about 2 meV per atom in an insulator, and up to 20 in a metal. Where both functionals give a crystal no moments and a gap of over 0.15 eV, and r²SCAN shows that the coarser mesh displaces its structure, that is corrected in the same way."}, "structure": {"cell": {"a": 6.038, "c": 11.349}, "sites": [["Lu", "2a", 0, 0, 0], ["Lu", "4b", "1/3", "2/3", 0.0454], ["Mn", "6c", 0.3336, 0, 0.2758], ["O", "2a", 0, 0, 0.301], ["O", "4b", "1/3", "2/3", 0.2548], ["O", "6c", 0.3051, 0, 0.112], ["O", "6c", 0.3612, 0, 0.4392]], "relaxed_in": "PBE0", "starting_structure": "a measured one from the Crystallography Open Database", "before_relaxation": {"space_group": "P6_3cm", "cell": {"a": 6.038, "c": 11.361}, "sites": [["Lu", "2a", 0, 0, 0], ["Lu", "4b", "1/3", "2/3", 0.0436], ["Mn", "6c", 0.3355, 0, 0.2747], ["O", "2a", 0, 0, 0.3024], ["O", "4b", "1/3", "2/3", 0.2549], ["O", "6c", 0.307, 0, 0.1097], ["O", "6c", 0.3614, 0, 0.4377]]}}, "values": {"volume_Å3_per_atom": 11.95, "density_g_per_cm3": 7.73, "formation_energy_eV_per_atom": -2.863, "band_gap_eV": 3.44, "least_direct_gap_eV": 3.44, "magnetic_order": "ferrimagnetic", "net_spin_moment_μB_per_formula_unit": 1.33, "largest_atomic_spin_moment_μB": 3.24}, "measured": ["Measured at 293 K: a = 6.038 Å and c = 11.361 Å (Acta Crystallographica E, 2001; COD 2200582). The relaxed volume is 0.1% smaller. In the measured cell, the relaxed fractional coordinates put every atom within 0.03 Å of its measured place."], "notes_on_the_results": {"notes": ["Relaxed LuMnO₃: space group P6_3cm, 30 atoms in the primitive cell, 11.95 Å³ per atom, 7.73 g/cm³", "Neighbours: Lu1 and Lu2 have 7 O at 2.24 to 2.38 Å. Mn has 5 O (1 at 1.86, 1 at 1.87 and 3 at 2.03 Å) [MnO₅ trigonal bipyramid]. O1 and O2 have 3 Mn at 2.03 Å and 1 Lu at 2.26 to 2.38 Å. O3 and O4 have 1 Mn at 1.86 to 1.87 Å and 3 Lu at 2.24 to 2.29 Å. The shortest Lu–Mn distance is 3.25 Å, Mn–Mn 3.48 Å and Lu–Lu 3.49 Å.", "Formation energy: −2.863 eV per atom, from hcp Lu (space group P6_3/mmc, ferromagnetic in the lowest state that our search found in PBE0, unlike the real metal), antiferromagnetic δ-Mn (space group Im-3m, not its usual form) and O₂ molecules.", "Magnetism: undecided, since the lowest states are too close to rank with confidence. One has opposed spins and no net moment, and the results here are for another, which is ferrimagnetic, with a net moment of 1.33 μB per formula unit (μ₀M = 0.260 T). That doubt is from r²SCAN's search. Spins are opposed in 2/3 of the Mn–Mn pairs at 3.49 Å. The moments within atomic spheres, whose radii are about 0.4 of each atom's shortest bond and so grow with it, are Mn 3.24 and −3.20 μB. r²SCAN searched the magnetic orders from 13 collinear starts, and its best with opposed spins was then relaxed in PBE0, as were parallel spins. In PBE0 it lies 54 meV per Mn below them. In r²SCAN itself, the best order with opposed spins lies 58 meV per Mn below parallel spins. The parallel state has little or no gap there.", "r²SCAN had relaxed the crystal to 11.86 Å³ per atom.", "Band gap (PBE0): 3.44 eV, direct, at Γ. Both edges belong to the majority spin. On this structure r²SCAN's gap is 1.02 eV, and direct."], "on_the_method": {"caveats": ["Its ground state is ferrimagnetic by opposed spins, unequal in size or number, on sites that are all alike in the starting structure."]}}, "run_times": {"this_calculation": ["r²SCAN single point, 3 runs (30 atoms, spin-polarised): from 21 s (18 k-points) to 27 s (32 k-points) on 4 vCPUs (AMD EPYC), summing to 74 s.", "r²SCAN single point, 23 runs (spin-polarised): from 14 s (30 atoms, 75 k-points, light settings) to 3.8 min (60 atoms, 72 k-points) on 16 vCPUs, summing to 23 min.", "r²SCAN relaxation, 4 runs (spin-polarised): from 30 s (30 atoms, 32 k-points, 5 steps) to 76 s (30 atoms, 75 k-points, 5 steps) on 16 vCPUs, summing to 3.8 min.", "PBE0 single point, 2 runs (30 atoms, 18 k-points, spin-polarised): 46 s to 1.8 min each on 32 vCPUs.", "PBE0 single point (30 atoms, 24 k-points, spin-polarised): 2.3 min on 16 vCPUs (Intel Xeon).", "PBEsol+U single point, 4 runs (30 atoms, spin-polarised): from 20 s (12 k-points) to 34 s (18 k-points) on 4 vCPUs (AMD EPYC), summing to 1.7 min.", "PBEsol+U search for the lowest filling of the orbitals, 2 runs (30 atoms, spin-polarised, light settings): 40 s (12 k-points) and 74 s (18 k-points) on 4 vCPUs (AMD EPYC).", "PBE0 single point, 2 runs (30 atoms, 18 k-points, spin-polarised): 6.2 to 7.3 min each on 32 vCPUs.", "PBE0 relaxation, 2 runs (30 atoms, 18 k-points, spin-polarised, 5 steps): 1.7 to 6.9 min each on 32 vCPUs (AMD EPYC).", "r²SCAN single point with band energies, 2 runs (30 atoms, 108 k-points, spin-polarised): 53 s (bands at 4 k-points) and 64 s (bands at 57 k-points) on 16 vCPUs.", "Together these used 22 vCPU-hours."]}}